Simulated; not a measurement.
{"formula": "ZnGaAlSe4", "space_group": "I-4", "property": "Seebeck coefficient against doping and temperature", "of": {"carriers": "holes"}, "method": {"name": "Boltzmann equation at a constant relaxation time, on HSE06's bands with spin–orbit coupling, as our own script fitted them to its levels and r²SCAN's", "program": "The DFT code and BoltzTraP2 26.3.1", "known_error": "In our only tests with gaps over 1 eV in r²SCAN, on three oxides and TiCoSb, whose gaps reach 2.2 eV, it fell short of all 14 measured coefficients, typically by a third."}, "notes": ["BoltzTraP2 interpolated the bands from 255 k-points that symmetry leaves distinct, and misses further points near the edges by about 1 meV.", "Each mass is that of one parabolic band with as many holes and the same conductivity or Seebeck coefficient.", "The values without an axis are for grains of all orientations side by side.", "While one sign of carrier conducts, the coefficient depends on how the relaxation time changes with energy, and not on its length. The second set of values has scattering in proportion to the density of states, which in doped crystals missed measurements by more, nearly always falling short, and sometimes had the wrong sign.", "Doping only moves the Fermi level in the static crystal's bands, which is crude at 10²¹ per cm³. Phonon drag and polarons are left out, and whether the crystal can be so doped or so heated isn't calculated.", "The remaining notes are on the crystal's structure and ground state.", "The gap in r²SCAN is typically 20 to 30% too narrow, by our tests."], "caution": "Some of these results are doubtful; see the notes after them.", "structure": {"cell": {"a": 5.566, "c": 10.94}, "sites": [["Zn", "2a", 0, 0, 0], ["Ga", "2c", 0, 0.5, 0.25], ["Al", "2b", 0, 0, 0.5], ["Se", "8g", 0.2362, 0.2539, 0.6309]], "relaxed_in": "r²SCAN", "starting_structure": "a calculated one from the Open Quantum Materials Database"}, "values": {"net_doping_per_cm3": [1e+18, 1e+19, 1e+20, 1e+21], "seebeck_coefficient_microvolt_per_K": {"300 K": [542, 346, 166, 60], "600 K": [651, 454, 263, 114], "900 K": [719, 521, 327, 156]}, "seebeck_coefficient_with_scattering_by_density_of_states_microvolt_per_K": {"300 K": [473, 279, 110, 19], "600 K": [573, 376, 187, 46], "900 K": [634, 436, 242, 77]}, "seebeck_coefficient_by_axis_microvolt_per_K": {"a": {"300 K": [542, 345, 166, 60], "600 K": [650, 453, 262, 113], "900 K": [717, 519, 325, 153]}, "c": {"300 K": [543, 347, 168, 60], "600 K": [653, 456, 265, 117], "900 K": [723, 525, 331, 162]}}, "conductivity_over_relaxation_time_1e18_per_ohm_m_s": {"300 K": [0.032, 0.32, 3.1, 26], "600 K": [0.029, 0.29, 2.8, 25], "900 K": [0.026, 0.26, 2.5, 22]}, "conductivity_over_relaxation_time_by_axis_1e18_per_ohm_m_s": {"a": {"300 K": [0.032, 0.32, 3.1, 26], "600 K": [0.029, 0.29, 2.8, 24], "900 K": [0.025, 0.25, 2.5, 22]}, "c": {"300 K": [0.032, 0.32, 3.1, 26], "600 K": [0.029, 0.29, 2.8, 25], "900 K": [0.026, 0.26, 2.6, 23]}}, "fermi_level_below_the_valence_band_top_eV": {"300 K": [-0.09, -0.03, 0.04, 0.21], "600 K": [-0.25, -0.13, 0.0, 0.18], "900 K": [-0.44, -0.26, -0.08, 0.15]}, "conductivity_mass_in_electron_masses": {"300 K": [0.88, 0.88, 0.91, 1.1], "600 K": [0.97, 0.98, 1.0, 1.1], "900 K": [1.1, 1.1, 1.1, 1.3]}, "seebeck_mass_in_electron_masses": {"300 K": [1.5, 1.5, 1.5, 2.0], "600 K": [1.7, 1.7, 1.8, 2.1], "900 K": [1.9, 1.9, 1.9, 2.2]}, "highest_power_factor_over_relaxation_time_1e10_W_per_m_K2_s": {"300 K": 9.3, "600 K": 32, "900 K": 54}, "doping_at_that_power_factor_per_cm3": {"300 K": 3e+20, "600 K": 1e+21, "900 K": 1e+21}, "seebeck_coefficient_at_that_power_factor_microvolt_per_K": {"300 K": 100, "600 K": 114, "900 K": 156}, "gap_of_these_bands_eV": 2.86}, "ground_state": {"method": "r²SCAN", "program": "dft", "energy_above_hull_meV_per_atom": 1, "magnetic_order": "none"}, "notes_on_the_results": {"notes": ["The bands are r²SCAN's, corrected by a fit to HSE06's own levels at 42 k-points. Near the edges the fit misses a point that is left out of it by about 1 meV, on average.", "The bands have a gap of 2.86 eV, against a gap of 2.43 eV in r²SCAN with spin–orbit coupling.", "Within 0.3 eV of their top, the valence bands have maxima at Γ (one valley, shared by 2 bands).", "The highest power factor is sought among the dopings of 10¹⁷ to 10²¹ per cm³ that give the coefficient the carriers' own sign, and leave the Fermi level within 0.5 eV of the gap. At 600 and 900 K it is still rising at one of those limits."]}, "run_times": {"this_property": ["r²SCAN+SOC single point with band energies, 3 runs (7 atoms, 4×4×4 k-mesh): from 14 s (bands at 39 k-points) to 30 s (bands at 116 k-points) on 16 vCPUs (AMD EPYC), summing to 73 s.", "r²SCAN+SOC single point with band energies, 2 runs (7 atoms, 4×4×4 k-mesh): 16 s (bands at 3 k-points) and 17 s (bands at 6 k-points) on 4 vCPUs (AMD EPYC).", "Gaussian-process model of a hybrid's correction to the bands, 3 runs: 2 s each on 4 vCPUs (Intel Xeon), summing to 6 s.", "HSE06+SOC single point with band energies, 2 runs (7 atoms, 3×3×3 k-mesh, light settings): 79 s (bands at 16 k-points) and 1.8 min (bands at 20 k-points) on 16 vCPUs (AMD EPYC).", "BoltzTraP2, band interpolation and Boltzmann transport (7 atoms, 12 bands, 255 irreducible k-points): 7 s on 4 vCPUs (Intel Xeon).", "BoltzTraP2, band interpolation and search for valleys (7 atoms, 12 bands, 255 irreducible k-points): 3 s on 4 vCPUs (Intel Xeon).", "Together these used 73 vCPU-minutes."]}}